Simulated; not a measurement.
{"formula": "Ti2CoRhAs2", "space_group": "Pm", "property": "spin–orbit splittings at the band edges", "method": {"name": "r²SCAN with spin–orbit coupling", "program": "dft", "known_error": "In our tests on 11 semiconductors with no atom heavier than tellurium, r²SCAN's split-off energies were typically 5% under the measured ones (in Carrier and Wei, arXiv:cond-mat/0403409), while its gaps are usually too narrow, and its spin splittings have had only one test against measurement (Sakano et al., arXiv:1205.3005)."}, "notes": ["The bands, and so the gap, were made self-consistent with spin–orbit coupling, with no atom moved.", "Coordinates of k are in the reciprocal axes of the conventional cell.", "The remaining notes are on the crystal's structure and ground state.", "r²SCAN puts the magnetic metals Cr, Fe and Co too low in energy beside many of their compounds, so one that has been made can seem unstable, most of all where that element is among its competing phases."], "caution": "Some of these results are doubtful; see the notes after them.", "structure": {"cell": {"a": 7.015, "b": 4.027, "c": 13.42, "beta": 99.64}, "sites": [["Ti", "1a", 0, 0, 0], ["Ti", "1a", 0.2406, 0, 0.7489], ["Ti", "1a", 0.4881, 0, 0.4868], ["Ti", "1a", 0.7526, 0, 0.2481], ["Ti", "1b", 0.2358, 0.5, 0.246], ["Ti", "1b", 0.48, 0.5, 0.9934], ["Ti", "1b", 0.7389, 0.5, 0.7446], ["Ti", "1b", 0.9893, 0.5, 0.4869], ["Co", "1a", 0.0566, 0, 0.1851], ["Co", "1a", 0.2997, 0, 0.9334], ["Co", "1a", 0.8048, 0, 0.4281], ["Co", "1b", 0.3011, 0.5, 0.4268], ["Rh", "1a", 0.5505, 0, 0.6794], ["Rh", "1b", 0.052, 0.5, 0.681], ["Rh", "1b", 0.555, 0.5, 0.1831], ["Rh", "1b", 0.8036, 0.5, 0.9345], ["As", "1a", 0.1178, 0, 0.3683], ["As", "1a", 0.3564, 0, 0.1178], ["As", "1a", 0.6037, 0, 0.8719], ["As", "1a", 0.8619, 0, 0.6089], ["As", "1b", 0.1236, 0.5, 0.8731], ["As", "1b", 0.3599, 0.5, 0.6081], ["As", "1b", 0.6179, 0.5, 0.3731], ["As", "1b", 0.8788, 0.5, 0.1252]], "relaxed_in": "r²SCAN", "starting_structure": "a calculated one from the Open Quantum Materials Database"}, "values": {"r²SCAN_gap_without_the_coupling_eV": 1.01, "r²SCAN_gap_with_the_coupling_eV": 0.99, "valence_top_at": "Γ", "conduction_bottom_at": "near k = (0.5, 0.5, −0.25)", "valence_spin_splitting_meV": 0, "valence_spin_splitting_coefficient_α_eV_Å": "under 0.05", "conduction_spin_splitting_meV": 2, "conduction_spin_splitting_coefficient_α_eV_Å": "under 0.05"}, "ground_state": {"method": "r²SCAN", "program": "dft", "energy_above_hull_meV_per_atom": 17, "magnetic_order": "none"}, "notes_on_the_results": {"notes": ["Without the coupling, the valence edge at Γ has three levels within 170 meV. With it, the second pair of levels there lies 68 meV lower than the first, and the third 212 meV lower. The closest fit to one threefold level has a split-off energy of 106 meV. That doesn't count as a value, since without the coupling another level lies only 57 meV beyond them, and may be among those pairs.", "Without the coupling, the conduction edge isn't a threefold level that lies clear of the other bands, so it gets no split-off energy.", "Spins at the valence edge: the band's two branches lie within 1 meV of each other. Near Γ they have no splitting that is linear in k, or one with a coefficient under 0.05 eV Å. The fit gives about 0.039, which is too small to be resolved here.", "Spins at the conduction edge: the band's two branches lie 1.9 meV apart. The edge lies 0.119 Å⁻¹ from the zone-boundary point k = (0.5, 0.5, 0), where time reversal makes them meet, and 1.0 meV lower than the band there. Near that point they have no splitting that is linear in k, or one with a coefficient under 0.05 eV Å. The fit gives about 0.040, which is too small to be resolved here.", "The remaining notes are on the crystal's structure and ground state.", "At its size, the gap in r²SCAN is typically 20 to 40% too narrow, by our tests, and can be under half the real one."]}, "run_times": {"this_property": ["r²SCAN+SOC single point with band energies (24 atoms, 30 k-points, with a search for the band edges over many further k-points): 4.4 min on 16 vCPUs (AMD EPYC)."]}}